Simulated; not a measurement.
{"formula": "K3Sc2PaTe6", "space_group": "C2/m", "property": "magnetic ground state among collinear orders", "method": {"name": "r²SCAN+rVV10", "program": "dft", "known_error": "On compounds of Ce, Yb and the actinides in our tests, it told rightly whether a magnet has a net moment or is an antiferromagnet in 29 of 41, and gave moments to 30 of 43 that have no magnetic order. Its competing phases and elements may have used any of our builds. Put on one zero, their energies agreed within 0.13 meV per atom in nine of ten, but about one magnetic run in fifty ended in another state."}, "notes": ["The moments are spins alone, and a site's is that within a sphere whose radius is about 0.4 of its atom's shortest bond.", "The values with spin–orbit coupling rest on a further run, with no atom moved and the spins started along c. All the others leave it out.", "The polarisation is averaged over about 0.1 eV.", "Few compounds of Pa have been made, so a missing competing phase is likelier than usual.", "A partly filled 5f shell has several states in r²SCAN, and a calculation can end in one that is up to 0.1 eV per atom above the lowest, with another gap and another ranking of the magnetic orders. In our tests, r²SCAN's volumes for metals with moments on uranium, plutonium or americium ran from 6% too small to 15% too large.", "r²SCAN+rVV10 can give a metal moments that are too large, or that the real one lacks, and can choose the wrong order."], "caution": "Some of these results are doubtful; see the notes after them.", "values": {"magnetic_order": "ferromagnetic", "kind_of_order_is_decided_in_this_method": false, "net_moment_μB_per_formula_unit": 1.96, "magnetisation_T": 0.057, "site_moments_μB": {"Sc": 0.18, "Pa": 1.3}, "spin_polarisation_at_fermi_level_percent": 82, "with_spin_orbit": {"sizes_of_spin_moments_μB": {"Sc": 0.17, "Pa": 1.14}, "net_spin_moment_μB_per_formula_unit": 1.79}, "without_it_on_the_same_k_points": {"sizes_of_spin_moments_μB": {"Sc": 0.16, "Pa": 1.3}, "net_spin_moment_μB_per_formula_unit": 1.9}, "list_of_orders_from_another_structure_or_filling": [{"order": "spins opposed in half of the Pa–Pa pairs at 7.53 Å and none at 8.51 Å", "energy_meV_per_magnetic_atom": -39}, {"order": "spins opposed in half of the Pa–Pa pairs at 7.53 Å and all at 8.51 Å", "energy_meV_per_magnetic_atom": -37}, {"order": "parallel spins", "energy_meV_per_magnetic_atom": 0}, {"order": "spins opposed in none of the Pa–Pa pairs at 7.53 Å and all at 8.51 Å", "energy_meV_per_magnetic_atom": 0.9}, {"order": "spins opposed in all of the Pa–Pa pairs at 7.53 Å and all at 8.51 Å", "energy_meV_per_magnetic_atom": 19.6}]}, "structure": {"cell": {"a": 7.537, "b": 13.074, "c": 8.499, "beta": 107.28}, "sites": [["K", "2a", 0, 0, 0], ["K", "4g", 0, 0.3378, 0], ["Sc", "4h", 0, 0.167, 0.5], ["Pa", "2d", 0, 0.5, 0.5], ["Te", "4i", 0.222, 0, 0.7059], ["Te", "8j", 0.2426, 0.3267, 0.7077]], "relaxed_in": "r²SCAN+rVV10", "starting_structure": "a calculated one from the Alexandria database"}, "ground_state": {"method": "r²SCAN+rVV10", "program": "dft", "energy_above_hull_meV_per_atom": 19}, "notes_on_the_results": {"notes": ["By their coarse meshes of k-points, the list's energies can be several meV off.", "The moments on protactinium are the spins alone, without the orbital moment, which opposes the spin and is usually as large or larger. The real moments on protactinium, and their order, may be quite different, and in many such metals they vanish.", "The magnetic order is undecided, since an order that lay near or below parallel spins in rougher runs has no final run on this structure. The values are for the lowest that has one.", "This is the lowest state found from seven collinear starts. The list's distances and energies, per Pa, are from rougher runs with fewer k-points, on the structure to which parallel spins first relaxed. With the two compared states relaxed and with the full k-points, the best other state lies 21 meV per Pa higher. The list leaves out further states, from +24 up.", "Parallel spins gain 63 meV per Pa by a distortion that changes the crystal's symmetry, to which an opposed order led. Much of that gain may come from another filling of the f orbitals, and not from the atoms' moves.", "Another order, which lay 0.9 meV per Pa above parallel spins in the rougher runs, has no final run on this state's structure. So their lead may be smaller.", "The list is from before parallel spins gained 63 meV per Pa, so its differences hold much of that gain, and aren't couplings of the spins.", "It isn't a half-metal: the minority spin has a gap of 1.55 eV, but the Fermi level lies 0.05 eV above it. DFT can miss strong correlation in the 5f bands of protactinium, so the real states at the Fermi level may be quite different."]}}